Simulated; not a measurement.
{"formula": "SrNiSn2", "space_group": "R-3m", "property": "optical response and colour of a metal", "method": {"name": "r²SCAN", "program": "dft", "known_error": "In our tests on 21 metals, its reflectance near 633 nm missed the measured one by 4 percentage points in the median, but by 19 to 28 in copper, TiN and AuAl₂, and in an earlier test by 38 in VN."}, "notes": ["The spectrum is that of independent particles, without local fields or spin–orbit coupling. The free electrons' damping isn't calculated, but taken as 0.1 eV. The transitions between bands are smeared by 0.1 eV, and their lifetimes, which would smooth peaks and dips, are left out.", "A reflectance is a flat surface's at normal incidence, and the colour is that of its mirror reflection in daylight. They and ε are means over polarisations. The film is free-standing and has that mean ε, and the sunlight is AM1.5G. The sphere is far smaller than the wavelength, and a value for a range is a mean over photon energy. The dip is the lowest clear local minimum from 390 to 750 nm, and its place is only rough.", "The lowest plasmon is taken as the first energy at which ε₁ rises through zero with an ε₂ under 2, or under 5 if that zero is sharp. The strongest peak of energy loss can lie far higher. Over 8 eV ε₁ often grazes zero, so the plasmon can be many eV wide, and another zero could have counted. Its energy hasn't been tested against measurement."], "structure": {"cell": {"a": 4.326, "c": 18.583}, "sites": [["Sr", "3a", 0, 0, 0], ["Ni", "3b", 0, 0, 0.5], ["Sn", "6c", 0, 0, 0.2135]], "relaxed_in": "r²SCAN", "starting_structure": "a calculated one from the Alexandria database"}, "values": {"unscreened_plasma_energy_of_free_electrons_eV": 4.42, "least_unscreened_plasma_energy_over_polarisations_eV": 3.34, "polarisation_of_plasmon_and_onset": "across c", "lowest_plasmon_eV": 12.44, "interband_onset_eV": null, "reflectance_percent": {"450 nm": 41, "550 nm": 37, "633 nm": 42, "650 nm": 43}, "permittivity_at_633_nm": {"ε1": 1.4, "ε2": 11}, "dip_in_reflectance": {"wavelength_nm": 520, "reflectance_percent": 36}, "interband_ε2": {"0.5 eV": 13, "0.75 eV": 21, "1 eV": 13, "1.25 eV": 13, "1.5 eV": 13, "2 eV": 10, "3 eV": 10, "5 eV": 8.8}, "colour_CIELAB": {"L*": 68, "a*": 6, "b*": -2, "C*": 6}, "sunlight_absorbed_by_an_opaque_piece_percent": 52, "daylight_through_a_10_nm_film_percent": 42, "width_of_hyperbolic_range_eV": 0.0, "absorption_of_a_small_sphere_in_water_um2_per_um3": {"400 to 700 nm": 17, "700 to 1350 nm": 8.9}, "mean_interband_ε2_from_800_to_2500_nm": 15}, "ground_state": {"method": "r²SCAN", "program": "dft", "energy_above_hull_meV_per_atom": 46, "magnetic_order": "none"}, "notes_on_the_results": {"notes": ["The free electrons' plasma energy is 4.42 eV (4.9 across c and 3.3 along c). The plasmon is given for light polarised across c, where the crystal conducts best. That polarisation's ε₁ first rises through zero at 2.19 eV, but with an ε₂ of 10 that is too damped to count as a plasmon. The lowest zero that is sharp, or has little loss, is the plasmon at 12.44 eV.", "Up to 8 eV, the mean ε₂ of the transitions between bands has local peaks of 22 at 0.7 eV and 12 at 3.8 eV. For light polarised across c, the ε₂ of the transitions between bands is already over 1 at 0.3 eV, the lowest energy that is looked at, so no onset is given. A clear window, in which it stays under 1 just above the plasmon, is looked for only where the plasmon lies under 5 eV.", "At 633 nm, by axis, ε is −0.97 + 13i across c and 6.2 + 7.4i along c. Depending on the polarisation, it reflects 48% across c and 31% along c, a contrast of 17 points.", "The absorption of a small sphere of it in water has no strong, clear peak between 0.5 and 5 eV, but rises to 59 μm² per μm³ by 5 eV. The sphere's plasmon needs ε₁ near −3.5 and a small ε₂.", "From 3.74 eV to 5.30 eV, ε₁ is negative for one polarisation and positive for another, and that is the widest of several such stretches. But to count as hyperbolic it has to be larger in size than ε₂ in both, and no such range is 0.05 eV wide. Within that stretch it comes nearest at 4.88 eV, where ε is −2.6 + 7.8i across c and 2.5 + 9.7i along c.", "The remaining notes are on the crystal's structure and ground state.", "The crystal lies 46 meV per atom above another structure of this formula, one from the Materials Project in space group Cmcm."]}, "run_times": {"this_property": ["r²SCAN single point with independent-particle optics (4 atoms, 700 k-points, 175-point k-mesh for the optics, 68 bands, k·p interpolation between the k-points): 23 s on 4 vCPUs (AMD EPYC)."]}}